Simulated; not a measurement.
{"formula": "BaSr4S5", "space_group": "Immm", "property": "effective masses", "method": {"name": "r²SCAN+rVV10 without spin–orbit coupling or phonons, as the bare bands' conductivity masses, averaged over each edge's carriers at 300 K", "program": "The DFT code and BoltzTraP2 26.3.1", "known_error": "In our tests against HSE06 with spin–orbit coupling, r²SCAN's mean masses were 8% off for the electrons of 12 semiconductors and 13% off for the holes of nine, which were mostly too light."}, "notes": ["A carrier's mass is the harmonic mean over directions.", "The distance to the next band is the least at one k-point, among the states within 0.1 eV of the edge.", "Coordinates of k are in the reciprocal axes of the conventional cell.", "The remaining notes are on the crystal's structure and ground state.", "The gap in r²SCAN+rVV10 is typically 20 to 30% too narrow, by our tests."], "structure": {"cell": {"a": 4.301, "b": 6.108, "c": 21.57}, "sites": [["Ba", "2a", 0, 0, 0], ["Sr", "4i", 0, 0, 0.2023], ["Sr", "4i", 0, 0, 0.3983], ["S", "2d", 0.5, 0, 0.5], ["S", "4j", 0.5, 0, 0.106], ["S", "4j", 0.5, 0, 0.3007]], "relaxed_in": "r²SCAN+rVV10", "starting_structure": "a calculated one from the Alexandria database"}, "values": {"electron_mass_mₑ": 0.45, "electron_masses_by_direction_mₑ": {"along b": 0.42, "along a": 0.43, "along c": 0.53}, "electron_density_of_states_mass_mₑ": 1.1, "effective_density_of_conduction_states_at_300_K_per_cm3": 2.8e+19, "conduction_bottom_at": "zone-boundary point k = (0.5, 0, 0.5)", "distance_to_the_next_conduction_band_eV": 0.08, "hole_mass_mₑ": 0.91, "hole_masses_by_direction_mₑ": {"along b": 0.61, "along c": 1.2, "along a": 1.2}, "hole_density_of_states_mass_mₑ": 1.8, "effective_density_of_valence_states_at_300_K_per_cm3": 6e+19, "valence_top_at": "Γ", "distance_to_the_next_valence_band_eV": 0.0}, "ground_state": {"method": "r²SCAN+rVV10", "program": "dft", "energy_above_hull_meV_per_atom": 14, "magnetic_order": "none"}, "run_times": {"this_property": ["r²SCAN+rVV10 single point with band energies (10 atoms, 36 k-points, bands at 48 k-points): 19 s on 4 vCPUs (AMD EPYC).", "r²SCAN+rVV10 single point with band energies, 5 runs (10 atoms, 36 k-points): from 8 s (bands at 58 k-points) to 12 s (bands at 320 k-points) on 16 vCPUs (AMD EPYC), summing to 49 s.", "BoltzTraP2, band interpolation and Boltzmann transport (10 atoms, 8 bands, 516 irreducible k-points): 26 s on 4 vCPUs (AMD EPYC).", "Together these used 16 vCPU-minutes."]}}